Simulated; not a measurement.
{"formula": "GeS", "space_group": "Fddd", "property": "spin–orbit splittings at the band edges", "method": {"name": "r²SCAN with spin–orbit coupling", "program": "dft", "known_error": "In our tests on 11 semiconductors with no atom heavier than tellurium, r²SCAN's split-off energies were typically 5% under the measured ones (in Carrier and Wei, arXiv:cond-mat/0403409), while its gaps are usually too narrow, and its spin splittings have had only one test against measurement (Sakano et al., arXiv:1205.3005)."}, "notes": ["The bands, and so the gap, were made self-consistent with spin–orbit coupling, with no atom moved.", "The crystal has an inversion, which with time reversal keeps every level twofold, so no band's spins are split.", "Coordinates of k are in the reciprocal axes of the conventional cell."], "structure": {"origin_choice": 2, "cell": {"a": 7.25, "b": 8.664, "c": 10.967}, "sites": [["Ge", "16e", 0.3596, 0.125, 0.125], ["S", "16f", 0.125, 0.3263, 0.125]], "relaxed_in": "r²SCAN", "starting_structure": "a calculated one from the Alexandria database"}, "values": {"r²SCAN_gap_without_the_coupling_eV": 0.85, "r²SCAN_gap_with_the_coupling_eV": 0.84, "valence_top_at": "near k = (0, 0.79, 0)", "conduction_bottom_at": "near k = (0.39, 0.65, 0)", "valence_spin_splitting_meV": 0, "valence_spin_splitting_coefficient_α_eV_Å": 0, "conduction_spin_splitting_meV": 0, "conduction_spin_splitting_coefficient_α_eV_Å": 0}, "measured": ["Measured on GeS (orthorhombic): band gap 1.6 eV (indirect).", "Measured on GeS (orthorhombic, Pnma): band gap 1.74 eV (4.2 K).", "Measured on GeS (Pnma): band gap 1.77 eV (298 K)."], "ground_state": {"method": "r²SCAN", "program": "dft", "energy_above_hull_meV_per_atom": 139, "magnetic_order": "none"}, "notes_on_the_results": {"notes": ["Without the coupling, neither edge is a threefold level that lies clear of the other bands, so no split-off energy is given.", "The remaining notes are on the crystal's structure and ground state.", "Another structure of this formula, a measured one (COD 2107064) in space group Pnma, whose strongest bonds, judged by their lengths, form layers, lies 95 meV per atom below the crystal.", "At its size, the gap in r²SCAN is typically 20 to 40% too narrow, by our tests, and can be under half the real one."]}, "run_times": {"this_property": ["r²SCAN+SOC single point with band energies (8 atoms, 96 k-points, with a search for the band edges over many further k-points): 22 s on 16 vCPUs (AMD EPYC)."]}}